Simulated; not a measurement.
{"formula": "Cs2Pd3S4", "space_group": "Fmmm", "property": "refractive index and optical absorption", "method": {"name": "r²SCAN+rVV10 by independent particles, moved to HSE06's gap, without excitons, local fields, phonons or spin–orbit coupling", "program": "dft", "known_error": "In our tests on 54 crystals with direct gaps over 1.2 eV, it missed the refractive index measured below the gap by 3% on average, while Abbe numbers were about a quarter too high, and absorption near the edge was often only half the measured."}, "notes": ["The onsets share the error of HSE06's gap. In our tests on nine compounds of Pd, Pt or Ir without moments, none an oxide, fluoride or chloride, HSE06 missed the measured gap by 0.3 eV on average, either way.", "Coordinates of k are in the reciprocal axes of the conventional cell.", "The remaining notes are on the crystal's structure and ground state.", "The gap in r²SCAN+rVV10 is typically 20 to 30% too narrow, by our tests."], "structure": {"cell": {"a": 6.281, "b": 10.658, "c": 13.931}, "sites": [["Cs", "8i", 0, 0, 0.3388], ["Pd", "4a", 0, 0, 0], ["Pd", "8e", 0.25, 0.25, 0], ["S", "16m", 0, 0.1681, 0.1096]], "relaxed_in": "r²SCAN+rVV10", "starting_structure": "a measured one from the Crystallography Open Database"}, "values": {"refractive_index_at_long_wavelengths": 2.5, "electronic_permittivity": 6.26, "refractive_index_at_589_nm": 2.79, "refractive_index_at_589_nm_by_polarisation": {"along a": 2.76, "along b": 2.77, "along c": 2.85}, "birefringence_at_long_wavelengths": 0.038, "birefringence_at_589_nm": 0.09, "abbe_number": null, "onset_of_direct_absorption_at_1_per_μm_eV": 2.49, "onset_above_band_gap_eV": 0.14, "onset_of_direct_absorption_at_10_per_μm_eV": 2.72, "direct_absorption_at_589_nm_per_μm": 0, "efficiency_of_an_ideal_solar_cell_0.5_μm_thick_by_direct_absorption_percent": 11.7}, "ground_state": {"method": "r²SCAN+rVV10", "program": "dft", "energy_above_hull_meV_per_atom": 0, "magnetic_order": "none"}, "notes_on_the_results": {"notes": ["Every transition is moved up by 0.91 eV, which makes the least direct gap 2.49 eV, as in HSE06. The band gap in HSE06 is 2.35 eV, and without phonons nothing is absorbed between the two.", "The transition across r²SCAN+rVV10's least direct gap, at a point near k = (0, 0.71, 1), is weak: its Kane energy 2|p|²/m is 0.25 eV, as a mean over polarisations (0.00 along a, 0.00 along b and 0.75 along c). The first transition at that point whose mean Kane energy is 1 eV or more lies 0.90 eV higher.", "Some polarisation reaches 1 per μm at 2.49 eV, and at 2.93 eV all of them do, a spread of 0.45 eV. By axis, it is first reached at 2.93 eV along a, 2.89 eV along b and 2.49 eV along c.", "Up to 9 eV, the mean ε₂, smoothed, has 5 peaks, of which the lowest in energy and the most prominent are 3.9 at 2.9 eV, 13 at 3.6 eV, 4.6 at 5.0 eV and 6.8 at 6.0 eV.", "The mean index rises by 0.4603 from 656 to 486 nm, for an Abbe number of 3.9, which doesn't count, since the crystal absorbs at or near those wavelengths.", "Sunlight (AM1.5G) offers 8.1 mA/cm² above the band gap of 2.35 eV, of which a film 500 nm thick on a mirror, with no reflection at its front, absorbs 6.2 by direct transitions. With only the radiative loss of a perfect absorber with that gap, a film's efficiency would be 11.7%.", "The remaining notes are on the crystal's structure and ground state.", "The crystal's relaxation began in space group C2/m with 9 atoms in the primitive cell, and ended within 0.03 Å of the higher symmetry of space group Fmmm."]}, "run_times": {"this_property": ["HSE06 single point with band energies (9 atoms, 63 k-points, bands at 9 k-points): 34 s on 16 vCPUs (AMD EPYC).", "r²SCAN+rVV10 single point with independent-particle optics, 2 runs (9 atoms, 80 k-points): 33 s (1 k-point for the optics, 32 empty bands) and 7.5 min (58 empty bands) on 4 vCPUs (AMD EPYC).", "Together these used 41 vCPU-minutes."]}}